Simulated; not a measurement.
{"material": "YPt₂ on AlGaSb₂(110)", "family": "metallic compounds on III–V and II–VI semiconductors", "design": {"semiconductor": "AlGaSb2", "face": "(110)", "contact": "YPt2"}, "name": "YPt₂ on AlGaSb₂(110)", "semiconductor": "AlGaSb2", "semiconductor_face": "(110)", "contact": "YPt2", "contact_structure": "relaxed from COD 2310882", "contact_space_group": "Fd-3m", "spin": "none, so any magnetic order is left out", "terminating_element": null, "segregated_element": null, "method": "Periodic cells of alternating semiconductor and contact, each with two interfaces and its own orientation of the contact, which takes the strain. The learned potential PET-MAD chose each cell's endings and arrangement. Our DFT code then relaxed all but the semiconductor's middle in r²SCAN (PAW, 480 eV). A barrier joins r²SCAN's Fermi level to the bulk's HSE06 band edges through the electrostatic potential in that middle, with spin–orbit coupling in the valence edge. It and the interface energy are means of the cell's two interfaces. The interface energy is against the bulk semiconductor and the strained contact, whose strain energy is the learned potential's, at the chemical potentials given, which are in the middle of any range that is left free, and against the pure element for any added atoms. That with no reservoir has each cell at the potentials that favour it least, of those that the two crystals allow with the difference between the two mixed elements held as given. A relaxation has settled once its forces are under 0.12 eV/Å and the next step promises under 0.03 eV, or once they are under 0.35 eV/Å and two steps have gained under 0.03 eV.", "check_against_measurements": {"summary": "This method failed its comparison with measurements on such contacts. Against 47 published barriers of cleanly laid contacts on III–V crystals, nearly all pure metals and two on an antimony-covered face, it was 0.30 eV off (root mean square), and 0.19 eV too low on average. The difference between two contacts on one crystal was 0.22 eV off, which is worse than the 0.17 eV of predicting none, though the difference between two semiconductors under one metal did beat that. These compounds, the ordered alloys and interface energies are unchecked. So these values are this method's, and aren't known to be a real contact's.", "properties": {}}, "notes": ["every interface is clean and at 0 K; the search lets the outer 3 to 4 Å of each crystal mix, which for a reactive metal can take up most or all of the contact, as that may be only 11 Å thick", "the search is short and can miss the lowest arrangement, and the barriers have no image lowering or band bending", "the k-mesh is shifted to leave out the zone's centre, so states at a band's very edge aren't sampled; a negative barrier means that the Fermi level lies in the band, and its size is rough", "VASP supplied the band edges' small steps from the k-mesh to the true extrema, and the spin–orbit shift", "the two mixed elements' chemical potentials differ as the energies of formation of AlSb and GaSb do, or as nearly as the contact allows", "AlGaSb₂ is an ordered crystal, which stands for the alloy with equal parts", "a parent compound's calculated gap is 0.2 to 0.4 eV too narrow, so this crystal's is probably narrower than the real alloy's"], "caution": "Some of these results are doubtful; see the notes after them.", "electron_barrier_eV": 0.5, "hole_barrier_eV": 0.35, "hse06_band_gap_eV": 0.85, "interface_energy_J_per_m2": 0.32, "interface_energy_with_no_reservoir_J_per_m2": 0.35, "values_are": "means over the cells", "cells_without_a_result": 0, "barrier_standard_error_eV": 0.14, "barrier_standard_error_is": "from the 0.14 eV by which such a contact's cells usually scatter", "chemical_potentials_against_the_elements_eV": {"Al": -0.3, "Ga": -0.23, "Sb": -0.23, "Y": -1.78, "Pt": -0.89}, "cells": [{"contact_face": "(110)", "contact_strains_percent": [-1.3, -1.5], "area_angstrom2": 80.4, "formula": "Al22Ga18Pt44Sb39Y22", "electron_barrier_eV": 0.5, "hole_barrier_eV": 0.35, "interface_energy_J_per_m2": 0.32, "k_mesh": [4, 4, 1], "largest_force_eV_per_angstrom": 0.058, "relaxation_settled": true, "thickest_mixed_layer_angstrom": 1.5, "contact_atoms": 66, "contact_atoms_over_3.6_angstrom_from_the_semiconductors": 40, "structure_from_the_learned_potential": {"lattice_angstrom": [[4.358, 6.152, 0.0], [-8.716, 6.152, 0.0], [-6.042, 0.458, 43.288]], "species": ["Pt", "Pt", "Pt", "Pt", "Pt", "Pt", "Pt", "Y", "Pt", "Y", "Y", "Y", "Pt", "Pt", "Pt", "Pt", "Al", "Y", "Al", "Sb", "Al", "Sb", "Al", "Sb", "Sb", "Ga", "Sb", "Ga", "Ga", "Sb", "Al", "Sb", "Al", "Sb", "Sb", "Al", "Sb", "Ga", "Sb", "Ga", "Sb", "Ga", "Sb", "Al", "Sb", "Al", "Sb", "Al", "Ga", "Sb", "Ga", "Sb", "Ga", "Sb", "Sb", "Al", "Sb", "Al", "Sb", "Al", "Ga", "Sb", "Ga", "Sb", "Ga", "Sb", "Sb", "Al", "Sb", "Al", "Sb", "Al", "Ga", "Sb", "Ga", "Sb", "Ga", "Sb", "Sb", "Al", "Sb", "Al", "Sb", "Al", "Ga", "Ga", "Sb", "Ga", "Sb", "Sb", "Sb", "Sb", "Y", "Al", "Sb", "Pt", "Al", "Pt", "Pt", "Pt", "Al", "Pt", "Y", "Y", "Y", "Y", "Pt", "Pt", "Pt", "Pt", "Pt", "Pt", "Pt", "Y", "Y", "Y", "Y", "Pt", "Pt", "Pt", "Pt", "Pt", "Pt", "Pt", "Pt", "Y", "Y", "Y", "Y", "Pt", "Pt", "Pt", "Pt", "Pt", "Pt", "Pt", "Pt", "Y", "Y", "Y", "Y", "Pt", "Pt", "Pt", "Pt"], "cartesian_positions_angstrom": [[-5.412, 9.628, -18.88], [-1.16, 6.515, -18.787], [-5.445, 4.94, -18.738], [-1.137, 1.87, -18.718], [-1.097, 4.232, -17.398], [1.124, 2.735, -17.524], [-3.29, 5.8, -17.346], [-2.645, 8.808, -17.493], [-5.42, 7.345, -17.475], [1.515, 5.744, -17.349], [-8.053, 5.886, -17.302], [-3.577, 2.881, -16.703], [-5.348, 9.801, -16.132], [-1.036, 6.735, -16.044], [-5.542, 4.923, -16.005], [-0.976, 1.731, -15.99], [1.237, 2.731, -15.012], [-4.354, 7.284, -14.73], [3.038, 5.826, -14.624], [-3.315, 10.373, -14.506], [-1.357, 8.414, -14.352], [0.227, 5.276, -14.187], [-1.52, 3.03, -14.029], [-3.985, 4.251, -13.831], [-6.612, 7.664, -12.336], [-4.425, 12.176, -12.266], [-2.195, 7.599, -11.89], [-4.412, 6.044, -11.82], [0.129, 6.335, -11.768], [-2.025, 1.695, -11.752], [-6.5, 9.143, -10.003], [-4.377, 10.767, -9.95], [-2.24, 9.231, -9.793], [0.108, 4.624, -9.76], [-4.405, 4.594, -9.653], [-2.129, 3.207, -9.651], [-6.559, 7.722, -7.706], [-4.351, 12.268, -7.688], [-2.174, 7.681, -7.628], [0.041, 6.168, -7.599], [2.212, 7.694, -7.592], [-4.392, 6.212, -7.558], [-4.358, 4.62, -5.448], [-2.179, 9.228, -5.448], [-4.358, 10.772, -5.448], [2.179, 3.076, -5.448], [0.0, 4.62, -5.448], [-2.179, 3.076, -5.448], [-4.358, 6.152, -3.269], [-2.179, 7.684, -3.269], [4.358, 6.152, -3.269], [-6.537, 7.684, -3.269], [0.0, 6.152, -3.269], [2.179, 7.684, -3.269], [-4.358, 4.62, -1.09], [-2.179, 9.228, -1.09], [-4.358, 10.772, -1.09], [2.179, 3.076, -1.09], [0.0, 4.62, -1.09], [-2.179, 3.076, -1.09], [-4.358, 6.152, 1.09], [-2.179, 7.684, 1.09], [4.358, 6.152, 1.09], [-6.537, 7.684, 1.09], [0.0, 6.152, 1.09], [2.179, 7.684, 1.09], [-4.358, 4.62, 3.269], [-2.179, 9.228, 3.269], [-4.358, 10.772, 3.269], [2.179, 3.076, 3.269], [0.0, 4.62, 3.269], [-2.179, 3.076, 3.269], [-4.358, 6.152, 5.448], [-2.179, 7.684, 5.448], [4.358, 6.152, 5.448], [-6.537, 7.684, 5.448], [0.0, 6.152, 5.448], [2.179, 7.684, 5.448], [-0.038, 4.542, 7.539], [2.176, 3.107, 7.57], [-4.347, 10.749, 7.597], [-2.165, 9.243, 7.634], [-4.351, 4.632, 7.666], [-2.214, 3.012, 7.699], [-0.074, 6.125, 9.608], [-4.391, 6.299, 9.76], [-6.584, 7.853, 9.785], [-4.262, 12.239, 9.782], [-2.166, 7.772, 9.88], [2.226, 7.588, 9.928], [-0.527, 4.706, 11.935], [-4.954, 5.115, 12.069], [0.109, 8.192, 12.125], [1.676, 2.86, 12.184], [-4.29, 10.902, 12.217], [-2.568, 6.729, 12.47], [-1.13, 1.044, 12.76], [1.746, 5.112, 13.384], [-7.387, 7.044, 13.539], [-2.672, 4.161, 13.547], [-2.662, 8.803, 13.645], [1.629, 7.747, 14.609], [-1.039, 6.276, 14.848], [-4.494, 6.124, 14.876], [-0.112, 3.057, 14.899], [-5.509, 9.368, 15.023], [-0.552, 9.275, 14.923], [-2.792, 10.84, 15.194], [3.709, 6.162, 15.269], [-2.822, 8.353, 16.164], [1.364, 5.532, 16.268], [-7.068, 7.101, 16.312], [-2.683, 3.774, 16.293], [-1.125, 1.62, 17.732], [-5.491, 4.706, 17.701], [-4.404, 10.821, 17.763], [-0.079, 7.742, 17.637], [-0.643, 4.64, 17.806], [-4.918, 7.822, 17.721], [-2.849, 6.126, 17.623], [1.629, 3.242, 17.678], [-2.892, 3.831, 19.004], [-7.107, 7.079, 19.053], [-2.668, 8.444, 19.021], [1.556, 5.525, 19.044], [-1.124, 6.236, 20.397], [-5.478, 9.338, 20.469], [-0.051, 3.144, 20.44], [-4.412, 6.223, 20.423], [-0.614, 9.277, 20.537], [3.78, 6.246, 20.36], [-2.768, 10.832, 20.276], [1.587, 7.766, 20.506], [-2.881, 8.619, 21.803], [1.676, 5.428, 21.8], [-7.133, 6.903, 21.778], [-2.724, 3.993, 21.703], [-5.541, 4.696, 23.132], [-1.14, 1.559, 23.132], [-0.075, 7.752, 23.122], [-4.496, 10.698, 23.381], [-4.999, 7.707, 23.193], [-0.569, 4.754, 23.098], [1.523, 3.09, 23.096], [-2.764, 6.263, 23.103]]}, "structure_relaxed_in_r2scan": {"lattice_angstrom": [[4.358, 6.152, 0.0], [-8.716, 6.152, 0.0], [-6.056, 0.46, 43.299]], "species": ["Pt", "Pt", "Pt", "Pt", "Pt", "Pt", "Pt", "Y", "Pt", "Y", "Y", "Y", "Pt", "Pt", "Pt", "Pt", "Al", "Y", "Al", "Sb", "Al", "Sb", "Al", "Sb", "Sb", "Ga", "Sb", "Ga", "Ga", "Sb", "Al", "Sb", "Al", "Sb", "Sb", "Al", "Sb", "Ga", "Sb", "Ga", "Sb", "Ga", "Sb", "Al", "Sb", "Al", "Sb", "Al", "Ga", "Sb", "Ga", "Sb", "Ga", "Sb", "Sb", "Al", "Sb", "Al", "Sb", "Al", "Ga", "Sb", "Ga", "Sb", "Ga", "Sb", "Sb", "Al", "Sb", "Al", "Sb", "Al", "Ga", "Sb", "Ga", "Sb", "Ga", "Sb", "Sb", "Al", "Sb", "Al", "Sb", "Al", "Ga", "Ga", "Sb", "Ga", "Sb", "Sb", "Sb", "Sb", "Y", "Al", "Sb", "Pt", "Al", "Pt", "Pt", "Pt", "Al", "Pt", "Y", "Y", "Y", "Y", "Pt", "Pt", "Pt", "Pt", "Pt", "Pt", "Pt", "Y", "Y", "Y", "Y", "Pt", "Pt", "Pt", "Pt", "Pt", "Pt", "Pt", "Pt", "Y", "Y", "Y", "Y", "Pt", "Pt", "Pt", "Pt", "Pt", "Pt", "Pt", "Pt", "Y", "Y", "Y", "Y", "Pt", "Pt", "Pt", "Pt"], "cartesian_positions_angstrom": [[-5.377, 9.66, -18.875], [-1.161, 6.511, -18.792], [-5.467, 4.965, -18.758], [-1.132, 1.866, -18.725], [-1.095, 4.224, -17.396], [1.143, 2.743, -17.569], [-3.28, 5.774, -17.365], [-2.648, 8.805, -17.497], [-5.402, 7.346, -17.493], [1.497, 5.739, -17.37], [-8.077, 5.874, -17.343], [-3.589, 2.852, -16.708], [-5.376, 9.76, -16.125], [-1.047, 6.726, -16.037], [-5.526, 4.942, -16.036], [-0.973, 1.724, -16.005], [1.217, 2.682, -15.036], [-4.392, 7.327, -14.733], [3.046, 5.82, -14.646], [-3.309, 10.402, -14.536], [-1.386, 8.403, -14.336], [0.228, 5.257, -14.174], [-1.528, 3.028, -14.05], [-4.001, 4.255, -13.839], [-6.605, 7.648, -12.296], [-4.471, 12.204, -12.247], [-2.194, 7.566, -11.884], [-4.424, 6.038, -11.793], [0.149, 6.325, -11.759], [-2.043, 1.735, -11.746], [-6.496, 9.125, -9.975], [-4.386, 10.776, -9.944], [-2.244, 9.223, -9.8], [0.122, 4.632, -9.742], [-4.404, 4.583, -9.634], [-2.12, 3.219, -9.624], [-6.562, 7.707, -7.681], [-4.352, 12.258, -7.69], [-2.177, 7.672, -7.625], [0.045, 6.175, -7.597], [2.221, 7.69, -7.58], [-4.393, 6.207, -7.557], [-4.358, 4.62, -5.448], [-2.179, 9.228, -5.448], [-4.358, 10.772, -5.448], [2.179, 3.076, -5.448], [0.0, 4.62, -5.448], [-2.179, 3.076, -5.448], [-4.358, 6.152, -3.269], [-2.179, 7.684, -3.269], [4.358, 6.152, -3.269], [-6.537, 7.684, -3.269], [0.0, 6.152, -3.269], [2.179, 7.684, -3.269], [-4.358, 4.62, -1.09], [-2.179, 9.228, -1.09], [-4.358, 10.772, -1.09], [2.179, 3.076, -1.09], [0.0, 4.62, -1.09], [-2.179, 3.076, -1.09], [-4.358, 6.152, 1.09], [-2.179, 7.684, 1.09], [4.358, 6.152, 1.09], [-6.537, 7.684, 1.09], [0.0, 6.152, 1.09], [2.179, 7.684, 1.09], [-4.358, 4.62, 3.269], [-2.179, 9.228, 3.269], [-4.358, 10.772, 3.269], [2.179, 3.076, 3.269], [0.0, 4.62, 3.269], [-2.179, 3.076, 3.269], [-4.358, 6.152, 5.448], [-2.179, 7.684, 5.448], [4.358, 6.152, 5.448], [-6.537, 7.684, 5.448], [0.0, 6.152, 5.448], [2.179, 7.684, 5.448], [-0.046, 4.557, 7.543], [2.161, 3.104, 7.579], [-4.355, 10.752, 7.593], [-2.172, 9.243, 7.639], [-4.363, 4.645, 7.652], [-2.225, 3.015, 7.699], [-0.064, 6.112, 9.639], [-4.395, 6.298, 9.758], [-6.589, 7.847, 9.798], [-4.267, 12.229, 9.786], [-2.16, 7.76, 9.883], [2.232, 7.593, 9.928], [-0.514, 4.651, 11.927], [-4.953, 5.089, 12.036], [0.126, 8.119, 12.165], [1.642, 2.861, 12.212], [-4.28, 10.912, 12.243], [-2.567, 6.732, 12.486], [-1.106, 1.046, 12.774], [1.768, 5.131, 13.391], [-7.348, 6.992, 13.524], [-2.724, 4.183, 13.53], [-2.673, 8.766, 13.712], [1.659, 7.779, 14.603], [-1.05, 6.252, 14.891], [-4.493, 6.14, 14.866], [-0.095, 3.063, 14.906], [-5.516, 9.373, 15.048], [-0.55, 9.26, 14.929], [-2.776, 10.847, 15.178], [3.732, 6.163, 15.256], [-2.782, 8.398, 16.222], [1.388, 5.539, 16.259], [-7.096, 7.1, 16.316], [-2.68, 3.766, 16.29], [-1.121, 1.608, 17.723], [-5.495, 4.729, 17.685], [-4.402, 10.812, 17.768], [-0.078, 7.766, 17.638], [-0.632, 4.624, 17.787], [-4.914, 7.809, 17.675], [-2.834, 6.12, 17.597], [1.662, 3.245, 17.667], [-2.881, 3.843, 19.006], [-7.091, 7.094, 19.053], [-2.697, 8.414, 19.05], [1.548, 5.527, 19.031], [-1.127, 6.232, 20.373], [-5.476, 9.334, 20.503], [-0.055, 3.142, 20.44], [-4.418, 6.23, 20.429], [-0.62, 9.279, 20.519], [3.784, 6.255, 20.335], [-2.77, 10.838, 20.261], [1.576, 7.764, 20.511], [-2.886, 8.636, 21.814], [1.702, 5.424, 21.795], [-7.133, 6.916, 21.769], [-2.745, 3.993, 21.716], [-5.537, 4.695, 23.137], [-1.146, 1.567, 23.134], [-0.102, 7.757, 23.105], [-4.492, 10.706, 23.421], [-5.008, 7.7, 23.216], [-0.565, 4.749, 23.056], [1.526, 3.091, 23.115], [-2.755, 6.272, 23.095]]}}], "notes_on_the_results": {"notes": ["in its cell the two crystals have mixed, so the interface isn't abrupt: the barrier there is that of the mixed layer found, and not of the contact's own crystal and face, and the interface energy includes the heat of that reaction, as far as this thin cell and short search let it go"]}, "run_times": ["structure search with the learned potential PET-MAD (145 atoms): 634 s on 16 vCPUs (AMD EPYC).", "r²SCAN relaxation in our DFT code (145 atoms): 193 s on 16 vCPUs (Intel Xeon).", "r²SCAN single point in our DFT code (145 atoms): 364 s on 60 vCPUs (AMD EPYC)."]}